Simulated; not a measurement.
{"formula": "Rh3ZnIn3", "space_group": "R-3m", "property": "orbital make-up of the electronic states", "method": {"name": "r²SCAN, with Löwdin's projections of the states", "program": "our DFT code", "known_error": "In our tests on 61 crystals, our DFT code and VASP agreed within 0.05 eV on a centre and 1 point on a share nine times in ten, but another choice of orbitals often changes a share by 10 to 60% of itself, and typically moves a centre by 0.1 eV, or by 0.3 for an early metal's d and 0.7 for a metal's p."}, "notes": ["Our DFT code projects the states on free atoms' orbitals, made orthogonal by Löwdin's method, and our own script averages over energy, so counts and shares are approximate.", "A shell's centre is the mean energy of the middle 80% of its filled states, over all its element's atoms, and its marks are the means around their 10% and 90% points. Its count includes its share of the bonds, so a formally empty shell has one too.", "In our tests against measurement (in arXiv:1505.05245 and arXiv:2007.11150), r²SCAN put the d states of Zn and Cd 1.6 to 3.2 eV too high.", "Energies are from the Fermi level, and states are counted down to −12 eV, or −17 for Zn 3d, In 5s and In 5p. A shell may have gaps between its marks, so its centre is a mean and needn't be a level. Weight in a distant band can pull a mark far out, and the centre too.", "Densities of states are of both spins, and are converged to about 5%, except beside narrow peaks and in dips. Those at the Fermi level are averaged over about 0.1 eV, so beside a steep edge they take in its tail.", "The rest of the states lies in shells that aren't named, such as most elements' outer s, or in no orbital, as between the atoms. Most metals' empty p shells aren't projected on, so their neighbours' counts and shares take in part of that weight.", "These states are calculated without spin–orbit coupling, which would split In 5p."], "caution": "The crystal's structure or ground state is in some doubt; see the notes after the results.", "values": {"filled_shells": {"Rh 4d": {"electrons_per_atom": 8.6, "centre_eV": -2.53, "lower_mark_eV": -4.5, "upper_mark_eV": -1.3}, "Zn 3d": {"electrons_per_atom": 10.0, "centre_eV": -7.29, "lower_mark_eV": -7.5, "upper_mark_eV": -6.8}, "In 5s": {"electrons_per_atom": 1.0, "centre_eV": -6.64, "lower_mark_eV": -8.9, "upper_mark_eV": -3.6}, "In 5p": {"electrons_per_atom": 2.1, "centre_eV": -3.86, "lower_mark_eV": -7.4, "upper_mark_eV": -0.9}}, "states_at_the_fermi_level_per_eV_per_atom": 0.39, "mean_states_per_eV_per_atom_in_ranges_from_the_fermi_level": {"−1.5 to 0 eV": 0.47, "−0.3 to 0 eV": 0.46, "0 to 0.3 eV": 0.46, "0 to 1.5 eV": 0.41}, "shares_at_the_fermi_level_percent": {"Rh 4d": 56, "In 5p": 32, "In 5s": 4, "the rest": 8}, "states_at_the_fermi_level_per_eV_per_atom_of_its_element": {"Rh 4d": 0.51, "Zn 3d": 0.007, "In 5s": 0.033, "In 5p": 0.29}}, "structure": {"cell": {"a": 8.815, "c": 5.479}, "sites": [["Rh", "9d", 0.5, 0, 0.5], ["Zn", "3a", 0, 0, 0], ["In", "9e", 0.5, 0, 0]], "relaxed_in": "r²SCAN", "starting_structure": "a calculated one from the Alexandria database"}, "ground_state": {"method": "r²SCAN", "program": "our DFT code", "energy_above_hull_meV_per_atom": 38, "magnetic_order": "ferromagnetic"}, "notes_on_the_results": {"notes": ["Within 1.5 eV of the Fermi level the density of states, per eV and atom and averaged over about 0.1 eV, is highest (1.65) at the lower end of that range. Within 1.5 eV of the Fermi level it is lowest (0.20) at −0.55 eV.", "The remaining notes are on the crystal's structure and ground state.", "DFT often gives a metal weak moments that the real one lacks, so this one's may not be real."]}, "run_times": {"this_property": ["Our DFT code, r²SCAN single point with density of states (7 atoms, 8×8×8 k-mesh, 15×15×15 k-mesh for the density of states, spin-polarised): 45 s on 16 vCPUs (AMD EPYC)."]}}